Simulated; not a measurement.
{"material": "amorphous Sc₀.₈Hf₀.₂O₁.₆ on 4H-SiC", "family": "amorphous insulators on GaN and silicon carbide", "design": {"channel": "4H-SiC", "host": "Sc", "guest": "Hf", "share": 0.2, "nitrogen": 0}, "what": "one periodic stack of amorphous Sc₀.₈Hf₀.₂O₁.₆ and 4H-SiC(0001), with two interfaces", "formula": "Hf8Sc32C120H24O76Si120", "method": "Quenched from the melt with the learned potential PET-MAD, and partly relaxed in r²SCAN with the channel's inner planes held. The barriers use this stack's line-up, HSE06 edges for the channel, and dielectric-dependent PBE0 edges for the vibrating glass. The channel is two mirrored halves, whose backs are capped with hydrogen and face each other across a gap.", "check_against_measurements": {"summary": "Barriers for holes were compared with 18 photoemission values from three groups, mostly of simple oxides on GaN. A change of insulator within one group's values was 0.63 eV off, against 1.03 eV for predicting no change, but among the metal oxides alone it was hardly better than predicting no change. Barriers for electrons failed the same check (1.6 eV off, no better than no change), and oxynitrides, the interface's own dipole and the other properties are unchecked.", "properties": {"barrier for holes": {"bar": "missed, with an error in a change of 0.63 eV, where 0.5 was allowed and predicting no change gives 1.03", "least_change_taken_as_resolved": "0.65 eV"}}, "failed": {"barrier for electrons": "an error in a change of 1.63 eV, against a bar of 0.50 and 1.60 for predicting no change"}}, "known_limit": "Against 12 measured cases on GaN and SiC, ten of this method's conduction edges were within about 0.8 eV, as often high as low. MgO's was about 3 eV too low, and that of an oxide of Al and Ti 1.5 eV too high. So a change in the barrier for electrons between insulators was no better than predicting none.", "caveats": ["By our own rule, a cell is partly crystallised if its cations' strongest Bragg peak is over half a perfect crystal's. Glassy ones have 0.15 to 0.4 of it, and some lie between.", "The hybrid's gaps of these glasses can miss those of real films by about 2 eV either way. Silica's is 9.9 eV against a measured 8.9 (Afanas'ev and Stesmans, 2000), and MgO's barriers on GaN are 2.3 eV for holes and 0.1 for electrons, against a measured 1.2 and 2.8 (Supardan and colleagues, 2019)."], "quench_ps": 13.8, "partly_crystallised": false, "strongest_bragg_peak_of_the_cations": 0.359, "barriers_ev": {"electrons": 0.857, "holes": 1.982}, "r2scan_gap_at_one_k_point_ev": 2.35, "largest_force_left_ev_angstrom": 0.074, "structure_from_learned_potential": {"lattice_angstrom": [[9.228, 5.328, 0.0], [-9.228, 5.328, 0.0], [0.0, 0.0, 46.491]], "sites_fractional": [["Si", 0.0003, 0.5055, 0.5894], ["Si", 0.1684, 0.8372, 0.5892], ["Si", 0.0015, 0.0045, 0.5899], ["Si", 0.1659, 0.3341, 0.5897], ["Si", 0.3311, 0.6663, 0.592], ["Si", 0.3357, 0.1705, 0.5884], ["Si", 0.4983, 0.5013, 0.5902], ["Si", 0.6682, 0.8377, 0.5904], ["Si", 0.4999, 0.0005, 0.5899], ["Si", 0.6684, 0.3371, 0.5901], ["Si", 0.8318, 0.6694, 0.5896], ["Si", 0.8342, 0.1712, 0.5904], ["C", 0.1682, 0.6699, 0.5764], ["C", 0.3347, 0.0019, 0.5759], ["C", 0.1669, 0.1683, 0.5756], ["C", 0.3327, 0.5024, 0.5768], ["C", 0.4988, 0.8326, 0.577], ["C", 0.5024, 0.3369, 0.576], ["C", 0.6662, 0.6696, 0.5766], ["C", 0.8348, 0.0043, 0.5765], ["C", 0.6664, 0.1687, 0.5767], ["C", 0.8334, 0.5038, 0.5759], ["C", 0.9998, 0.8358, 0.5766], ["C", 0.9995, 0.337, 0.5764], ["Si", 0.1673, 0.6671, 0.5356], ["Si", 0.3337, 0.0001, 0.5353], ["Si", 0.1664, 0.1668, 0.5353], ["Si", 0.3333, 0.5008, 0.5359], ["Si", 0.4994, 0.8326, 0.5359], ["Si", 0.5006, 0.3341, 0.5354], ["Si", 0.6664, 0.6671, 0.5357], ["Si", 0.8336, 0.0009, 0.5357], ["Si", 0.6665, 0.1669, 0.5357], ["Si", 0.8332, 0.5006, 0.5353], ["Si", 0.9998, 0.8336, 0.5355], ["Si", 0.9997, 0.3338, 0.5356], ["C", 0.1667, 0.5, 0.5219], ["C", 0.3333, 0.8333, 0.5219], ["C", 0.1667, 1.0, 0.5219], ["C", 0.3333, 0.3333, 0.5219], ["C", 0.5, 0.6667, 0.5219], ["C", 0.5, 0.1667, 0.5219], ["C", 0.6667, 0.5, 0.5219], ["C", 0.8333, 0.8333, 0.5219], ["C", 0.6667, 1.0, 0.5219], ["C", 0.8333, 0.3333, 0.5219], ["C", 0.0, 0.6667, 0.5219], ["C", 0.0, 0.1667, 0.5219], ["Si", 0.1667, 0.5, 0.4811], ["Si", 0.3333, 0.8333, 0.4811], ["Si", 0.1667, 1.0, 0.4811], ["Si", 0.3333, 0.3333, 0.4811], ["Si", 0.5, 0.6667, 0.4811], ["Si", 0.5, 0.1667, 0.4811], ["Si", 0.6667, 0.5, 0.4811], ["Si", 0.8333, 0.8333, 0.4811], ["Si", 0.6667, 1.0, 0.4811], ["Si", 0.8333, 0.3333, 0.4811], ["Si", 0.0, 0.6667, 0.4811], ["Si", 0.0, 0.1667, 0.4811], ["C", 0.1667, 0.6667, 0.4676], ["C", 0.3333, 0.0, 0.4676], ["C", 0.1667, 0.1667, 0.4676], ["C", 0.3333, 0.5, 0.4676], ["C", 0.5, 0.8333, 0.4676], ["C", 0.5, 0.3333, 0.4676], ["C", 0.6667, 0.6667, 0.4676], ["C", 0.8333, 0.0, 0.4676], ["C", 0.6667, 0.1667, 0.4676], ["C", 0.8333, 0.5, 0.4676], ["C", 0.0, 0.8333, 0.4676], ["C", 0.0, 0.3333, 0.4676], ["Si", 0.1667, 0.6667, 0.427], ["Si", 0.3333, 0.0, 0.427], ["Si", 0.1667, 0.1667, 0.427], ["Si", 0.3333, 0.5, 0.427], ["Si", 0.5, 0.8333, 0.427], ["Si", 0.5, 0.3333, 0.427], ["Si", 0.6667, 0.6667, 0.427], ["Si", 0.8333, 0.0, 0.427], ["Si", 0.6667, 0.1667, 0.427], ["Si", 0.8333, 0.5, 0.427], ["Si", 0.0, 0.8333, 0.427], ["Si", 0.0, 0.3333, 0.427], ["C", 1.0, 0.5, 0.4136], ["C", 0.1667, 0.8333, 0.4136], ["C", 0.0, 0.0, 0.4136], ["C", 0.1667, 0.3333, 0.4136], ["C", 0.3333, 0.6667, 0.4136], ["C", 0.3333, 0.1667, 0.4136], ["C", 0.5, 0.5, 0.4136], ["C", 0.6667, 0.8333, 0.4136], ["C", 0.5, 1.0, 0.4136], ["C", 0.6667, 0.3333, 0.4136], ["C", 0.8333, 0.6667, 0.4136], ["C", 0.8333, 0.1667, 0.4136], ["Si", 1.0, 0.5, 0.3728], ["Si", 0.1667, 0.8333, 0.3728], ["Si", 0.0, 0.0, 0.3728], ["Si", 0.1667, 0.3333, 0.3728], ["Si", 0.3333, 0.6667, 0.3728], ["Si", 0.3333, 0.1667, 0.3728], ["Si", 0.5, 0.5, 0.3728], ["Si", 0.6667, 0.8333, 0.3728], ["Si", 0.5, 1.0, 0.3728], ["Si", 0.6667, 0.3333, 0.3728], ["Si", 0.8333, 0.6667, 0.3728], ["Si", 0.8333, 0.1667, 0.3728], ["C", 0.1667, 0.6667, 0.3593], ["C", 0.3333, 0.0, 0.3593], ["C", 0.1667, 0.1667, 0.3593], ["C", 0.3333, 0.5, 0.3593], ["C", 0.5, 0.8333, 0.3593], ["C", 0.5, 0.3333, 0.3593], ["C", 0.6667, 0.6667, 0.3593], ["C", 0.8333, 0.0, 0.3593], ["C", 0.6667, 0.1667, 0.3593], ["C", 0.8333, 0.5, 0.3593], ["C", 0.0, 0.8333, 0.3593], ["C", 0.0, 0.3333, 0.3593], ["H", 0.1667, 0.6667, 0.3362], ["H", 0.3333, 0.0, 0.3362], ["H", 0.1667, 0.1667, 0.3362], ["H", 0.3333, 0.5, 0.3362], ["H", 0.5, 0.8333, 0.3362], ["H", 0.5, 0.3333, 0.3362], ["H", 0.6667, 0.6667, 0.3362], ["H", 0.8333, 0.0, 0.3362], ["H", 0.6667, 0.1667, 0.3362], ["H", 0.8333, 0.5, 0.3362], ["H", 0.0, 0.8333, 0.3362], ["H", 0.0, 0.3333, 0.3362], ["Si", 0.9976, 0.5007, 0.9996], ["Si", 0.167, 0.8336, 0.9999], ["Si", 0.9974, 0.9988, 0.0002], ["Si", 0.1668, 0.3342, 0.0001], ["Si", 0.3344, 0.6696, 0.0004], ["Si", 0.3297, 0.1652, 0.9998], ["Si", 0.4971, 0.4976, 0.0004], ["Si", 0.666, 0.8303, 0.9998], ["Si", 0.5032, 0.003, 0.0009], ["Si", 0.6623, 0.3311, 0.001], ["Si", 0.8322, 0.6638, 0.9992], ["Si", 0.8334, 0.1678, 0.0002], ["C", 0.1659, 0.6665, 0.0132], ["C", 0.3338, 0.0004, 0.0132], ["C", 0.1643, 0.1664, 0.0136], ["C", 0.3329, 0.5015, 0.0135], ["C", 0.5011, 0.8341, 0.0135], ["C", 0.4961, 0.3314, 0.0137], ["C", 0.6663, 0.6645, 0.0131], ["C", 0.8313, 0.9992, 0.0129], ["C", 0.6679, 0.1678, 0.0145], ["C", 0.8314, 0.4988, 0.0133], ["C", 0.9983, 0.8314, 0.0132], ["C", 0.0002, 0.3347, 0.013], ["Si", 0.1664, 0.6666, 0.0541], ["Si", 0.3333, 0.0002, 0.054], ["Si", 0.1663, 0.1666, 0.0542], ["Si", 0.3332, 0.5003, 0.0542], ["Si", 0.5003, 0.8334, 0.0542], ["Si", 0.499, 0.3328, 0.0543], ["Si", 0.6668, 0.6663, 0.054], ["Si", 0.8328, 0.9998, 0.054], ["Si", 0.667, 0.1669, 0.0546], ["Si", 0.8332, 0.5, 0.0541], ["Si", 0.9995, 0.8328, 0.0539], ["Si", 0.0, 0.3337, 0.054], ["C", 0.1667, 0.5, 0.0676], ["C", 0.3333, 0.8333, 0.0676], ["C", 0.1667, 1.0, 0.0676], ["C", 0.3333, 0.3333, 0.0676], ["C", 0.5, 0.6667, 0.0676], ["C", 0.5, 0.1667, 0.0676], ["C", 0.6667, 0.5, 0.0676], ["C", 0.8333, 0.8333, 0.0676], ["C", 0.6667, 1.0, 0.0676], ["C", 0.8333, 0.3333, 0.0676], ["C", 0.0, 0.6667, 0.0676], ["C", 0.0, 0.1667, 0.0676], ["Si", 0.1667, 0.5, 0.1083], ["Si", 0.3333, 0.8333, 0.1083], ["Si", 0.1667, 1.0, 0.1083], ["Si", 0.3333, 0.3333, 0.1083], ["Si", 0.5, 0.6667, 0.1083], ["Si", 0.5, 0.1667, 0.1083], ["Si", 0.6667, 0.5, 0.1083], ["Si", 0.8333, 0.8333, 0.1083], ["Si", 0.6667, 1.0, 0.1083], ["Si", 0.8333, 0.3333, 0.1083], ["Si", 0.0, 0.6667, 0.1083], ["Si", 0.0, 0.1667, 0.1083], ["C", 0.1667, 0.6667, 0.1219], ["C", 0.3333, 0.0, 0.1219], ["C", 0.1667, 0.1667, 0.1219], ["C", 0.3333, 0.5, 0.1219], ["C", 0.5, 0.8333, 0.1219], ["C", 0.5, 0.3333, 0.1219], ["C", 0.6667, 0.6667, 0.1219], ["C", 0.8333, 0.0, 0.1219], ["C", 0.6667, 0.1667, 0.1219], ["C", 0.8333, 0.5, 0.1219], ["C", 0.0, 0.8333, 0.1219], ["C", 0.0, 0.3333, 0.1219], ["Si", 0.1667, 0.6667, 0.1625], ["Si", 0.3333, 0.0, 0.1625], ["Si", 0.1667, 0.1667, 0.1625], ["Si", 0.3333, 0.5, 0.1625], ["Si", 0.5, 0.8333, 0.1625], ["Si", 0.5, 0.3333, 0.1625], ["Si", 0.6667, 0.6667, 0.1625], ["Si", 0.8333, 0.0, 0.1625], ["Si", 0.6667, 0.1667, 0.1625], ["Si", 0.8333, 0.5, 0.1625], ["Si", 0.0, 0.8333, 0.1625], ["Si", 0.0, 0.3333, 0.1625], ["C", 1.0, 0.5, 0.1759], ["C", 0.1667, 0.8333, 0.1759], ["C", 0.0, 0.0, 0.1759], ["C", 0.1667, 0.3333, 0.1759], ["C", 0.3333, 0.6667, 0.1759], ["C", 0.3333, 0.1667, 0.1759], ["C", 0.5, 0.5, 0.1759], ["C", 0.6667, 0.8333, 0.1759], ["C", 0.5, 1.0, 0.1759], ["C", 0.6667, 0.3333, 0.1759], ["C", 0.8333, 0.6667, 0.1759], ["C", 0.8333, 0.1667, 0.1759], ["Si", 1.0, 0.5, 0.2166], ["Si", 0.1667, 0.8333, 0.2166], ["Si", 0.0, 0.0, 0.2166], ["Si", 0.1667, 0.3333, 0.2166], ["Si", 0.3333, 0.6667, 0.2166], ["Si", 0.3333, 0.1667, 0.2166], ["Si", 0.5, 0.5, 0.2166], ["Si", 0.6667, 0.8333, 0.2166], ["Si", 0.5, 1.0, 0.2166], ["Si", 0.6667, 0.3333, 0.2166], ["Si", 0.8333, 0.6667, 0.2166], ["Si", 0.8333, 0.1667, 0.2166], ["C", 0.1667, 0.6667, 0.2302], ["C", 0.3333, 0.0, 0.2302], ["C", 0.1667, 0.1667, 0.2302], ["C", 0.3333, 0.5, 0.2302], ["C", 0.5, 0.8333, 0.2302], ["C", 0.5, 0.3333, 0.2302], ["C", 0.6667, 0.6667, 0.2302], ["C", 0.8333, 0.0, 0.2302], ["C", 0.6667, 0.1667, 0.2302], ["C", 0.8333, 0.5, 0.2302], ["C", 0.0, 0.8333, 0.2302], ["C", 0.0, 0.3333, 0.2302], ["H", 0.1667, 0.6667, 0.2532], ["H", 0.3333, 0.0, 0.2532], ["H", 0.1667, 0.1667, 0.2532], ["H", 0.3333, 0.5, 0.2532], ["H", 0.5, 0.8333, 0.2532], ["H", 0.5, 0.3333, 0.2532], ["H", 0.6667, 0.6667, 0.2532], ["H", 0.8333, 0.0, 0.2532], ["H", 0.6667, 0.1667, 0.2532], ["H", 0.8333, 0.5, 0.2532], ["H", 0.0, 0.8333, 0.2532], ["H", 0.0, 0.3333, 0.2532], ["O", 0.2907, 0.5695, 0.8482], ["O", 0.6008, 0.1399, 0.7373], ["Sc", 0.1648, 0.8852, 0.7047], ["O", 0.4176, 0.4097, 0.852], ["Sc", 0.5477, 0.4229, 0.8151], ["O", 0.1605, 0.7195, 0.68], ["O", 0.6541, 0.5997, 0.7939], ["Hf", 0.1872, 0.3924, 0.764], ["O", 0.6833, 0.3523, 0.6255], ["O", 0.7188, 0.1033, 0.8487], ["Sc", 0.641, 0.6307, 0.9373], ["O", 0.3196, 0.0275, 0.6748], ["O", 0.0253, 0.3289, 0.8509], ["O", 0.1616, 0.3285, 0.6242], ["Sc", 0.3809, 0.3912, 0.7042], ["O", 0.5448, 0.3518, 0.6905], ["O", 0.8496, 0.3951, 0.8034], ["O", 0.4912, 0.8973, 0.6819], ["O", 0.1732, 0.1528, 0.8467], ["Hf", 0.545, 0.6533, 0.7678], ["Sc", 0.5188, 0.1301, 0.6976], ["O", 0.0689, 0.286, 0.7973], ["O", 0.3908, 0.9015, 0.7807], ["O", 0.0191, 0.8109, 0.9138], ["Sc", 0.3346, 0.1835, 0.7666], ["O", 0.0655, 0.4325, 0.7405], ["Sc", 0.6538, 0.3963, 0.886], ["O", 0.4884, 0.4086, 0.9068], ["O", 0.694, 0.1892, 0.6754], ["Sc", 0.219, 0.4612, 0.6572], ["O", 0.1665, 0.8393, 0.9647], ["Sc", 0.3356, 0.8422, 0.6523], ["O", 0.8497, 0.5233, 0.6767], ["O", 0.988, 0.5911, 0.861], ["Sc", 0.5806, 0.9693, 0.7624], ["O", 0.1419, 0.7032, 0.8027], ["Sc", 0.5441, 0.0345, 0.8705], ["O", 0.7893, 0.3684, 0.9139], ["O", 0.3778, 0.5628, 0.6883], ["Sc", 0.3278, 0.2236, 0.8756], ["O", 0.5019, 0.4998, 0.6253], ["O", 0.9971, 0.9949, 0.965], ["O", 0.6576, 0.8139, 0.9643], ["Sc", 0.4463, 0.5786, 0.8778], ["O", 0.7633, 0.5992, 0.9065], ["Hf", 0.1891, 0.0922, 0.6531], ["O", 0.7545, 0.9327, 0.6799], ["O", 0.573, 0.817, 0.7965], ["Sc", 0.6698, 0.8891, 0.8342], ["O", 0.8309, 0.1744, 0.9647], ["Sc", 0.5155, 0.8425, 0.9402], ["Sc", 0.0177, 0.5353, 0.7118], ["Sc", 0.6688, 0.0155, 0.6529], ["O", 0.5901, 0.0218, 0.9127], ["O", 0.2206, 0.1436, 0.9125], ["O", 0.8281, 0.1767, 0.6259], ["Sc", 0.0434, 0.9976, 0.8195], ["O", 0.5466, 0.2827, 0.7837], ["O", 0.1702, 0.8386, 0.6249], ["Hf", 0.6929, 0.1951, 0.9406], ["O", 0.6576, 0.7366, 0.8614], ["O", 0.3131, 0.1605, 0.9645], ["Sc", 0.1094, 0.5117, 0.8727], ["O", 0.6826, 0.8536, 0.6255], ["O", 0.8721, 0.0216, 0.8196], ["O", 0.5219, 0.0107, 0.9657], ["O", 0.7128, 0.5021, 0.8485], ["O", 0.2936, 0.0245, 0.7357], ["Sc", 0.1802, 0.5138, 0.9407], ["O", 0.3364, 0.5889, 0.778], ["Sc", 0.3479, 0.7439, 0.8111], ["O", 0.4606, 0.8599, 0.8469], ["Sc", 0.569, 0.7589, 0.6966], ["O", 0.8286, 0.6713, 0.6261], ["O", 0.256, 0.451, 0.9075], ["O", 0.0375, 0.4164, 0.6775], ["O", 0.5558, 0.5445, 0.7325], ["O", 0.1707, 0.0147, 0.7868], ["Hf", 0.9352, 0.6054, 0.9289], ["O", 0.9465, 0.7939, 0.8319], ["Hf", 0.1314, 0.9751, 0.9397], ["O", 0.9996, 0.5092, 0.9641], ["Hf", 0.7259, 0.3047, 0.766], ["O", 0.3364, 0.171, 0.6233], ["O", 0.3179, 0.6626, 0.6279], ["Sc", 0.0049, 0.6816, 0.6505], ["O", 0.651, 0.3184, 0.9661], ["Sc", 0.8297, 0.8435, 0.6542], ["O", 0.8258, 0.6524, 0.9634], ["O", 0.496, 0.1926, 0.8719], ["Hf", 0.8765, 0.2214, 0.8194], ["Sc", 0.2205, 0.3548, 0.8308], ["O", 0.1042, 0.5962, 0.9127], ["O", 0.0257, 0.8867, 0.6738], ["Sc", 0.7118, 0.5281, 0.7101], ["Sc", 0.6397, 0.4843, 0.6497], ["O", 0.5943, 0.8167, 0.7388], ["O", 0.9956, 0.5169, 0.6248], ["O", 0.2665, 0.2923, 0.74], ["O", 0.1781, 0.3471, 0.9647], ["Sc", 0.8574, 0.347, 0.6534], ["O", 0.5288, 0.7015, 0.9149], ["O", 0.2289, 0.264, 0.6755], ["O", 0.4973, 0.9882, 0.6253], ["O", 0.3438, 0.3496, 0.796], ["Sc", 0.1932, 0.8511, 0.7689], ["Sc", 0.8261, 0.7032, 0.866], ["O", 0.7454, 0.1372, 0.7825], ["O", 0.6895, 0.658, 0.6788], ["O", 0.4903, 0.4892, 0.9649], ["O", 0.0786, 0.7308, 0.7347], ["Sc", 0.9477, 0.6017, 0.821], ["Sc", 0.3272, 0.33, 0.9365], ["O", 0.8142, 0.4588, 0.7358], ["O", 0.3391, 0.6793, 0.9644], ["O", 0.0057, 0.0042, 0.6257]]}, "structure_after_r2scan": {"lattice_angstrom": [[9.228, 5.328, 0.0], [-9.228, 5.328, 0.0], [0.0, 0.0, 46.491]], "sites_fractional": [["Si", 0.9996, 0.5027, 0.5891], ["Si", 0.1676, 0.835, 0.589], ["Si", 0.0009, 0.0021, 0.5898], ["Si", 0.1652, 0.3326, 0.5894], ["Si", 0.3308, 0.6642, 0.5915], ["Si", 0.3349, 0.1682, 0.5882], ["Si", 0.4981, 0.4991, 0.59], ["Si", 0.668, 0.8353, 0.5902], ["Si", 0.4996, 0.9984, 0.5897], ["Si", 0.6682, 0.3347, 0.5898], ["Si", 0.8312, 0.6667, 0.5894], ["Si", 0.8335, 0.1686, 0.5901], ["C", 0.1676, 0.6679, 0.5763], ["C", 0.3342, 0.0001, 0.5758], ["C", 0.1664, 0.1666, 0.5757], ["C", 0.3326, 0.5004, 0.5766], ["C", 0.4988, 0.8309, 0.5769], ["C", 0.5018, 0.3348, 0.576], ["C", 0.6658, 0.6675, 0.5766], ["C", 0.8345, 0.0022, 0.5765], ["C", 0.6659, 0.1666, 0.5766], ["C", 0.8331, 0.5017, 0.5758], ["C", 0.9992, 0.8337, 0.5766], ["C", 0.9989, 0.3349, 0.5763], ["Si", 0.1671, 0.6667, 0.5356], ["Si", 0.3336, 0.9997, 0.5353], ["Si", 0.1662, 0.1665, 0.5353], ["Si", 0.3333, 0.5005, 0.5358], ["Si", 0.4994, 0.8322, 0.5359], ["Si", 0.5005, 0.3337, 0.5354], ["Si", 0.6664, 0.6667, 0.5357], ["Si", 0.8337, 0.0006, 0.5357], ["Si", 0.6663, 0.1666, 0.5357], ["Si", 0.8331, 0.5003, 0.5353], ["Si", 0.9996, 0.8332, 0.5355], ["Si", 0.9995, 0.3334, 0.5356], ["C", 0.1667, 0.5, 0.5219], ["C", 0.3333, 0.8333, 0.5219], ["C", 0.1667, 1.0, 0.5219], ["C", 0.3333, 0.3333, 0.5219], ["C", 0.5, 0.6667, 0.5219], ["C", 0.5, 0.1667, 0.5219], ["C", 0.6667, 0.5, 0.5219], ["C", 0.8333, 0.8333, 0.5219], ["C", 0.6667, 1.0, 0.5219], ["C", 0.8333, 0.3333, 0.5219], ["C", 0.0, 0.6667, 0.5219], ["C", 0.0, 0.1667, 0.5219], ["Si", 0.1667, 0.5, 0.4811], ["Si", 0.3333, 0.8333, 0.4811], ["Si", 0.1667, 1.0, 0.4811], ["Si", 0.3333, 0.3333, 0.4811], ["Si", 0.5, 0.6667, 0.4811], ["Si", 0.5, 0.1667, 0.4811], ["Si", 0.6667, 0.5, 0.4811], ["Si", 0.8333, 0.8333, 0.4811], ["Si", 0.6667, 1.0, 0.4811], ["Si", 0.8333, 0.3333, 0.4811], ["Si", 0.0, 0.6667, 0.4811], ["Si", 0.0, 0.1667, 0.4811], ["C", 0.1667, 0.6667, 0.4676], ["C", 0.3333, 0.0, 0.4676], ["C", 0.1667, 0.1667, 0.4676], ["C", 0.3333, 0.5, 0.4676], ["C", 0.5, 0.8333, 0.4676], ["C", 0.5, 0.3333, 0.4676], ["C", 0.6667, 0.6667, 0.4676], ["C", 0.8333, 0.0, 0.4676], ["C", 0.6667, 0.1667, 0.4676], ["C", 0.8333, 0.5, 0.4676], ["C", 0.0, 0.8333, 0.4676], ["C", 0.0, 0.3333, 0.4676], ["Si", 0.1667, 0.6667, 0.427], ["Si", 0.3333, 0.0, 0.427], ["Si", 0.1667, 0.1667, 0.427], ["Si", 0.3333, 0.5, 0.427], ["Si", 0.5, 0.8333, 0.427], ["Si", 0.5, 0.3333, 0.427], ["Si", 0.6667, 0.6667, 0.427], ["Si", 0.8333, 0.0, 0.427], ["Si", 0.6667, 0.1667, 0.427], ["Si", 0.8333, 0.5, 0.427], ["Si", 0.0, 0.8333, 0.427], ["Si", 0.0, 0.3333, 0.427], ["C", 1.0, 0.5, 0.4136], ["C", 0.1667, 0.8333, 0.4136], ["C", 0.0, 0.0, 0.4136], ["C", 0.1667, 0.3333, 0.4136], ["C", 0.3333, 0.6667, 0.4136], ["C", 0.3333, 0.1667, 0.4136], ["C", 0.5, 0.5, 0.4136], ["C", 0.6667, 0.8333, 0.4136], ["C", 0.5, 1.0, 0.4136], ["C", 0.6667, 0.3333, 0.4136], ["C", 0.8333, 0.6667, 0.4136], ["C", 0.8333, 0.1667, 0.4136], ["Si", 1.0, 0.5, 0.3728], ["Si", 0.1667, 0.8333, 0.3728], ["Si", 0.0, 0.0, 0.3728], ["Si", 0.1667, 0.3333, 0.3728], ["Si", 0.3333, 0.6667, 0.3728], ["Si", 0.3333, 0.1667, 0.3728], ["Si", 0.5, 0.5, 0.3728], ["Si", 0.6667, 0.8333, 0.3728], ["Si", 0.5, 1.0, 0.3728], ["Si", 0.6667, 0.3333, 0.3728], ["Si", 0.8333, 0.6667, 0.3728], ["Si", 0.8333, 0.1667, 0.3728], ["C", 0.1667, 0.6667, 0.3593], ["C", 0.3333, 0.0, 0.3593], ["C", 0.1667, 0.1667, 0.3593], ["C", 0.3333, 0.5, 0.3593], ["C", 0.5, 0.8333, 0.3593], ["C", 0.5, 0.3333, 0.3593], ["C", 0.6667, 0.6667, 0.3593], ["C", 0.8333, 0.0, 0.3593], ["C", 0.6667, 0.1667, 0.3593], ["C", 0.8333, 0.5, 0.3593], ["C", 0.0, 0.8333, 0.3593], ["C", 0.0, 0.3333, 0.3593], ["H", 0.1667, 0.6667, 0.3362], ["H", 0.3333, 0.0, 0.3362], ["H", 0.1667, 0.1667, 0.3362], ["H", 0.3333, 0.5, 0.3362], ["H", 0.5, 0.8333, 0.3362], ["H", 0.5, 0.3333, 0.3362], ["H", 0.6667, 0.6667, 0.3362], ["H", 0.8333, 0.0, 0.3362], ["H", 0.6667, 0.1667, 0.3362], ["H", 0.8333, 0.5, 0.3362], ["H", 0.0, 0.8333, 0.3362], ["H", 0.0, 0.3333, 0.3362], ["Si", 0.9986, 0.4997, 0.9998], ["Si", 0.167, 0.8324, 0.9995], ["Si", 0.9984, 0.9983, 0.9997], ["Si", 0.1676, 0.3329, 0.9997], ["Si", 0.335, 0.6689, 0.0001], ["Si", 0.3303, 0.1641, 0.9994], ["Si", 0.4978, 0.4966, 0.0], ["Si", 0.6672, 0.8299, 0.9997], ["Si", 0.5036, 0.002, 0.0004], ["Si", 0.6628, 0.3301, 0.0006], ["Si", 0.8334, 0.6634, 0.9993], ["Si", 0.8344, 0.1673, 1.0], ["C", 0.1668, 0.6662, 0.013], ["C", 0.3342, 0.9994, 0.0128], ["C", 0.165, 0.1655, 0.0133], ["C", 0.3336, 0.5008, 0.0132], ["C", 0.5017, 0.8335, 0.0132], ["C", 0.4967, 0.3307, 0.0134], ["C", 0.6667, 0.6637, 0.0129], ["C", 0.8324, 0.9988, 0.0127], ["C", 0.6683, 0.167, 0.0142], ["C", 0.8319, 0.4978, 0.0132], ["C", 0.9992, 0.8314, 0.013], ["C", 0.0012, 0.3338, 0.0129], ["Si", 0.1666, 0.6666, 0.0539], ["Si", 0.3334, 1.0, 0.0538], ["Si", 0.1663, 0.1665, 0.0539], ["Si", 0.3333, 0.5002, 0.054], ["Si", 0.5003, 0.8333, 0.0541], ["Si", 0.499, 0.3326, 0.0541], ["Si", 0.6667, 0.666, 0.0539], ["Si", 0.833, 0.9997, 0.0538], ["Si", 0.667, 0.1667, 0.0544], ["Si", 0.8331, 0.4996, 0.054], ["Si", 0.9997, 0.8328, 0.0538], ["Si", 0.0002, 0.3334, 0.0539], ["C", 0.1667, 0.5, 0.0676], ["C", 0.3333, 0.8333, 0.0676], ["C", 0.1667, 1.0, 0.0676], ["C", 0.3333, 0.3333, 0.0676], ["C", 0.5, 0.6667, 0.0676], ["C", 0.5, 0.1667, 0.0676], ["C", 0.6667, 0.5, 0.0676], ["C", 0.8333, 0.8333, 0.0676], ["C", 0.6667, 1.0, 0.0676], ["C", 0.8333, 0.3333, 0.0676], ["C", 0.0, 0.6667, 0.0676], ["C", 0.0, 0.1667, 0.0676], ["Si", 0.1667, 0.5, 0.1083], ["Si", 0.3333, 0.8333, 0.1083], ["Si", 0.1667, 1.0, 0.1083], ["Si", 0.3333, 0.3333, 0.1083], ["Si", 0.5, 0.6667, 0.1083], ["Si", 0.5, 0.1667, 0.1083], ["Si", 0.6667, 0.5, 0.1083], ["Si", 0.8333, 0.8333, 0.1083], ["Si", 0.6667, 1.0, 0.1083], ["Si", 0.8333, 0.3333, 0.1083], ["Si", 0.0, 0.6667, 0.1083], ["Si", 0.0, 0.1667, 0.1083], ["C", 0.1667, 0.6667, 0.1219], ["C", 0.3333, 0.0, 0.1219], ["C", 0.1667, 0.1667, 0.1219], ["C", 0.3333, 0.5, 0.1219], ["C", 0.5, 0.8333, 0.1219], ["C", 0.5, 0.3333, 0.1219], ["C", 0.6667, 0.6667, 0.1219], ["C", 0.8333, 0.0, 0.1219], ["C", 0.6667, 0.1667, 0.1219], ["C", 0.8333, 0.5, 0.1219], ["C", 0.0, 0.8333, 0.1219], ["C", 0.0, 0.3333, 0.1219], ["Si", 0.1667, 0.6667, 0.1625], ["Si", 0.3333, 0.0, 0.1625], ["Si", 0.1667, 0.1667, 0.1625], ["Si", 0.3333, 0.5, 0.1625], ["Si", 0.5, 0.8333, 0.1625], ["Si", 0.5, 0.3333, 0.1625], ["Si", 0.6667, 0.6667, 0.1625], ["Si", 0.8333, 0.0, 0.1625], ["Si", 0.6667, 0.1667, 0.1625], ["Si", 0.8333, 0.5, 0.1625], ["Si", 0.0, 0.8333, 0.1625], ["Si", 0.0, 0.3333, 0.1625], ["C", 1.0, 0.5, 0.1759], ["C", 0.1667, 0.8333, 0.1759], ["C", 0.0, 0.0, 0.1759], ["C", 0.1667, 0.3333, 0.1759], ["C", 0.3333, 0.6667, 0.1759], ["C", 0.3333, 0.1667, 0.1759], ["C", 0.5, 0.5, 0.1759], ["C", 0.6667, 0.8333, 0.1759], ["C", 0.5, 1.0, 0.1759], ["C", 0.6667, 0.3333, 0.1759], ["C", 0.8333, 0.6667, 0.1759], ["C", 0.8333, 0.1667, 0.1759], ["Si", 1.0, 0.5, 0.2166], ["Si", 0.1667, 0.8333, 0.2166], ["Si", 0.0, 0.0, 0.2166], ["Si", 0.1667, 0.3333, 0.2166], ["Si", 0.3333, 0.6667, 0.2166], ["Si", 0.3333, 0.1667, 0.2166], ["Si", 0.5, 0.5, 0.2166], ["Si", 0.6667, 0.8333, 0.2166], ["Si", 0.5, 1.0, 0.2166], ["Si", 0.6667, 0.3333, 0.2166], ["Si", 0.8333, 0.6667, 0.2166], ["Si", 0.8333, 0.1667, 0.2166], ["C", 0.1667, 0.6667, 0.2302], ["C", 0.3333, 0.0, 0.2302], ["C", 0.1667, 0.1667, 0.2302], ["C", 0.3333, 0.5, 0.2302], ["C", 0.5, 0.8333, 0.2302], ["C", 0.5, 0.3333, 0.2302], ["C", 0.6667, 0.6667, 0.2302], ["C", 0.8333, 0.0, 0.2302], ["C", 0.6667, 0.1667, 0.2302], ["C", 0.8333, 0.5, 0.2302], ["C", 0.0, 0.8333, 0.2302], ["C", 0.0, 0.3333, 0.2302], ["H", 0.1667, 0.6667, 0.2532], ["H", 0.3333, 0.0, 0.2532], ["H", 0.1667, 0.1667, 0.2532], ["H", 0.3333, 0.5, 0.2532], ["H", 0.5, 0.8333, 0.2532], ["H", 0.5, 0.3333, 0.2532], ["H", 0.6667, 0.6667, 0.2532], ["H", 0.8333, 0.0, 0.2532], ["H", 0.6667, 0.1667, 0.2532], ["H", 0.8333, 0.5, 0.2532], ["H", 0.0, 0.8333, 0.2532], ["H", 0.0, 0.3333, 0.2532], ["O", 0.3129, 0.5676, 0.8478], ["O", 0.6189, 0.1241, 0.737], ["Sc", 0.1682, 0.8785, 0.7038], ["O", 0.44, 0.4071, 0.8508], ["Sc", 0.577, 0.4193, 0.8143], ["O", 0.1604, 0.7126, 0.6792], ["O", 0.6796, 0.5943, 0.7926], ["Hf", 0.1779, 0.3814, 0.7623], ["O", 0.6831, 0.3484, 0.6252], ["O", 0.7365, 0.1028, 0.8486], ["Sc", 0.6483, 0.6332, 0.938], ["O", 0.3198, 0.0173, 0.674], ["O", 0.0533, 0.3258, 0.849], ["O", 0.1594, 0.3282, 0.6239], ["Sc", 0.3757, 0.3758, 0.7036], ["O", 0.5414, 0.34, 0.6896], ["O", 0.8656, 0.3861, 0.803], ["O", 0.4897, 0.8904, 0.6819], ["O", 0.2004, 0.1552, 0.8431], ["Hf", 0.5346, 0.6161, 0.77], ["Sc", 0.5176, 0.1129, 0.6987], ["O", 0.087, 0.2649, 0.7963], ["O", 0.4068, 0.8947, 0.7796], ["O", 0.023, 0.8102, 0.9128], ["Sc", 0.3521, 0.1848, 0.7645], ["O", 0.0337, 0.4006, 0.7416], ["Sc", 0.6641, 0.3981, 0.886], ["O", 0.4919, 0.4079, 0.9057], ["O", 0.6919, 0.1817, 0.6751], ["Sc", 0.2191, 0.4581, 0.6568], ["O", 0.1642, 0.8353, 0.9641], ["Sc", 0.3355, 0.8384, 0.6516], ["O", 0.8485, 0.5157, 0.6767], ["O", 0.0184, 0.5854, 0.8587], ["Sc", 0.5971, 0.9527, 0.7625], ["O", 0.1527, 0.7052, 0.8013], ["Sc", 0.56, 0.0348, 0.8699], ["O", 0.7949, 0.3675, 0.9141], ["O", 0.377, 0.5517, 0.6884], ["Sc", 0.3407, 0.2201, 0.8748], ["O", 0.5019, 0.4964, 0.6251], ["O", 0.9988, 0.9938, 0.9643], ["O", 0.6605, 0.8135, 0.9641], ["Sc", 0.4639, 0.5749, 0.8776], ["O", 0.7695, 0.5986, 0.9066], ["Hf", 0.1875, 0.0813, 0.6526], ["O", 0.7517, 0.9237, 0.6799], ["O", 0.5736, 0.7916, 0.7971], ["Sc", 0.6784, 0.8833, 0.8335], ["O", 0.8333, 0.1738, 0.9645], ["Sc", 0.5188, 0.8404, 0.9399], ["Sc", 0.0115, 0.5244, 0.7118], ["Sc", 0.6684, 0.0089, 0.6525], ["O", 0.598, 0.0195, 0.9125], ["O", 0.2276, 0.1418, 0.9115], ["O", 0.8266, 0.1718, 0.6256], ["Sc", 0.0594, 0.9963, 0.818], ["O", 0.5643, 0.2733, 0.7825], ["O", 0.1686, 0.836, 0.6248], ["Hf", 0.6946, 0.1924, 0.9407], ["O", 0.6703, 0.7332, 0.8611], ["O", 0.3139, 0.1578, 0.964], ["Sc", 0.1301, 0.5026, 0.8731], ["O", 0.6825, 0.8487, 0.6254], ["O", 0.8833, 0.0119, 0.8201], ["O", 0.5228, 0.0088, 0.9651], ["O", 0.7389, 0.5068, 0.8486], ["O", 0.3162, 0.0293, 0.7335], ["Sc", 0.1814, 0.511, 0.941], ["O", 0.3225, 0.5767, 0.777], ["Sc", 0.3552, 0.7377, 0.8104], ["O", 0.4747, 0.8631, 0.8456], ["Sc", 0.5667, 0.7492, 0.697], ["O", 0.8274, 0.666, 0.626], ["O", 0.2606, 0.4503, 0.9074], ["O", 0.0369, 0.4112, 0.6777], ["O", 0.545, 0.5133, 0.7338], ["O", 0.1912, 0.0179, 0.7851], ["Hf", 0.9414, 0.6048, 0.9297], ["O", 0.9686, 0.7962, 0.8331], ["Hf", 0.1345, 0.9749, 0.9394], ["O", 0.0026, 0.5073, 0.9642], ["Hf", 0.7442, 0.2916, 0.7649], ["O", 0.3336, 0.1665, 0.6231], ["O", 0.3177, 0.6595, 0.6275], ["Sc", 0.0038, 0.675, 0.6503], ["O", 0.652, 0.3169, 0.9656], ["Sc", 0.8276, 0.8351, 0.6542], ["O", 0.8286, 0.6526, 0.9634], ["O", 0.5112, 0.1925, 0.8721], ["Hf", 0.8946, 0.2148, 0.8193], ["Sc", 0.2488, 0.3604, 0.8284], ["O", 0.1052, 0.5907, 0.9125], ["O", 0.0243, 0.8762, 0.6738], ["Sc", 0.7043, 0.5135, 0.7101], ["Sc", 0.6356, 0.4752, 0.6496], ["O", 0.589, 0.785, 0.7398], ["O", 0.9948, 0.5118, 0.6246], ["O", 0.2587, 0.2793, 0.7397], ["O", 0.1794, 0.3441, 0.9642], ["Sc", 0.8556, 0.34, 0.6532], ["O", 0.5369, 0.7015, 0.9145], ["O", 0.2251, 0.2525, 0.6747], ["O", 0.4973, 0.9845, 0.625], ["O", 0.3898, 0.385, 0.7928], ["Sc", 0.211, 0.85, 0.7682], ["Sc", 0.8437, 0.7099, 0.8667], ["O", 0.7627, 0.1234, 0.7827], ["O", 0.686, 0.6488, 0.6793], ["O", 0.4926, 0.4887, 0.9643], ["O", 0.0934, 0.7261, 0.7343], ["Sc", 0.9602, 0.5975, 0.8209], ["Sc", 0.3303, 0.3284, 0.9359], ["O", 0.813, 0.45, 0.735], ["O", 0.3406, 0.678, 0.964], ["O", 0.0046, 0.999, 0.6256]]}, "definitions": "The barrier for holes is the channel's valence edge less the insulator's, and that for electrons is the insulator's conduction edge less the channel's. By our own rule, the glass's valence edge passes over one filled level for every 20 anions, which in oxides usually puts it 0.2 to 0.7 eV under the highest, and with nitrogen can put it further. Its conduction edge passes over up to as many empty levels that are spread over fewer than ten atoms.", "run_times": ["r²SCAN and HSE06 on the channel's crystal (8 atoms): 8 s on 16 vCPUs (Intel Xeon).", "melt, quench and vibrations of the glass with PET-MAD, 6 runs (104 atoms): 899 to 1,171 s each on 4 vCPUs (Intel Xeon).", "r²SCAN relaxation of the glass in the DFT code, 6 runs (104 atoms): 169 to 584 s each on 16 vCPUs (AMD EPYC, Intel Xeon).", "levels of the glass in the DFT code, once with HSE06 and twice with dielectric-dependent PBE0, 6 runs (104 atoms): 291 to 599 s each on 16 vCPUs (AMD EPYC, Intel Xeon).", "melt and quench of the insulator on the channel with PET-MAD, 10 runs (284 atoms): 806 to 1,730 s each on 16 vCPUs (AMD EPYC, Intel Xeon).", "r²SCAN relaxation of the stack in the DFT code, 10 runs (380 atoms): 198 to 506 s each on 16 vCPUs (AMD EPYC, Intel Xeon)."]}